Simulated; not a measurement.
{"formula": "Rb2LiVS4", "space_group": "Fddd", "property": "refractive index and optical absorption", "method": {"name": "r²SCAN+rVV10 by independent particles, moved to HSE06's gap, without excitons, local fields, phonons or spin–orbit coupling", "program": "dft", "known_error": "In our tests on 54 crystals with direct gaps over 1.2 eV, it missed the refractive index measured below the gap by 3% on average, while Abbe numbers were about a quarter too high, and absorption near the edge was often only half the measured."}, "notes": ["The onsets share the error of HSE06's gap. We have no test on such crystals, and in our tests on other compounds of early transition metals HSE06 was usually wider than the measured gap, mostly an edge of absorption, by 0.4 to 1.0 eV.", "The remaining notes are on the crystal's structure and ground state.", "The gap in r²SCAN+rVV10 is typically 20 to 30% too narrow, by our tests."], "values": {"refractive_index_at_long_wavelengths": 2.12, "electronic_permittivity": 4.49, "refractive_index_at_589_nm": 2.3, "refractive_index_at_589_nm_by_polarisation": {"along a": 2.38, "along b": 2.27, "along c": 2.24}, "birefringence_at_long_wavelengths": 0.071, "birefringence_at_589_nm": 0.137, "abbe_number": null, "onset_of_direct_absorption_at_1_per_μm_eV": 2.74, "onset_above_band_gap_eV": 0.16, "onset_of_direct_absorption_at_10_per_μm_eV": 3.19, "direct_absorption_at_589_nm_per_μm": 0, "efficiency_of_an_ideal_solar_cell_0.5_μm_thick_by_direct_absorption_percent": 8.6}, "structure": {"origin_choice": 2, "cell": {"a": 5.786, "b": 13.011, "c": 23.057}, "sites": [["Rb", "16g", 0.125, 0.125, 0.4463], ["Li", "8a", 0.125, 0.125, 0.125], ["V", "8b", 0.125, 0.125, 0.625], ["S", "32h", 0.0923, 0.28, 0.9283]], "relaxed_in": "r²SCAN+rVV10", "starting_structure": "a measured one from the Crystallography Open Database"}, "ground_state": {"method": "r²SCAN+rVV10", "program": "dft", "energy_above_hull_meV_per_atom": 0, "magnetic_order": "none"}, "notes_on_the_results": {"notes": ["Every transition is moved up by 0.79 eV, which makes the least direct gap 2.58 eV, as in HSE06. That is also its band gap.", "The transition across r²SCAN+rVV10's least direct gap, at Γ, is weak: its Kane energy 2|p|²/m is 0.08 eV, as a mean over polarisations (0.24 along a, 0.00 along b and 0.00 along c). That is summed over the 2 transitions within about 0.03 eV of the lowest. The first transition at that point whose mean Kane energy is 1 eV or more lies 2.20 eV higher.", "Some polarisation reaches 1 per μm at 2.63 eV, and at 3.09 eV all of them do, a spread of 0.46 eV. By axis, it is first reached at 2.63 eV along a, 3.09 eV along b and 3.08 eV along c.", "Up to 10 eV, the mean ε₂, smoothed, has peaks of 5.2 at 3.5 eV, 4.8 at 4.2 eV, 5.4 at 5.6 eV and 3.6 at 8.6 eV.", "The mean index rises by 0.2162 from 656 to 486 nm, for an Abbe number of 6.0, which doesn't count, since the crystal absorbs at or near those wavelengths.", "Sunlight (AM1.5G) offers 5.2 mA/cm² above the band gap of 2.58 eV, of which a film 500 nm thick on a mirror, with no reflection at its front, absorbs 4.1. With only the radiative loss of a perfect absorber with that gap, a film's efficiency would be 8.6%."]}, "run_times": {"this_property": ["HSE06 single point with band energies (16 atoms, 30 k-points, bands at 4 k-points): 33 s on 16 vCPUs (AMD EPYC).", "r²SCAN+rVV10 single point with independent-particle optics, 2 runs (16 atoms, 48 k-points): 37 s (1 k-point for the optics, 39 empty bands) and 6.9 min (88 empty bands) on 4 vCPUs (AMD EPYC).", "Together these used 39 vCPU-minutes."]}}